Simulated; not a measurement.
{"formula": "La2ZnO4", "space_group": "Pnma", "property": "lattice thermal conductivity", "of": {"temperature_K": 600}, "method": {"name": "the phonons' Boltzmann equation with three-phonon, four-phonon and isotope scattering, and wave-like tunnelling between branches, on forces from r²SCAN", "program": "The DFT code, phono3py 4.13 and FourPhonon 1.3, with our own scripts for the force constants", "known_error": "In our test of r²SCAN near 300 K on 7 crystals with such strongly damped phonons, it was typically a factor of 1.4 from the measured value, and mostly too low."}, "notes": ["The crystal is taken as perfectly ordered, and any mixing of its elements on one kind of site, as in a solid solution, would usually lower the conductivity, and greatly if their masses differ widely.", "The conductivity is a mean over directions, for the perfect lattice as it is at 0 K, whether or not that survives to this temperature.", "The force constants were fitted to the forces in 50 randomly displaced supercells, with Born charges found by perturbation theory with r²SCAN.", "The strongest bonds set the cubic forces' share, which says little of a loosely held atom.", "The carriers' medians are weighted by the heat that each mode carries, and that of the free path needn't be the product of the other two. These medians follow whichever modes still carry the heat, so more scattering can raise them.", "Branches are counted from the lowest at each wavevector.", "The phonons' mesh has 275 wavevectors, and a listed mode's share of the heat is that of all its equivalent wavevectors together. The modes nearest Γ also stand for the longer waves that the mesh misses, so their shares, and those of the lowest frequencies, depend on the mesh.", "Tunnelling between branches is in the conductivity, and is left out of the shares of the heat and of the medians.", "The grains' walls are taken to scatter every phonon. The values by axis within one grain have the bulk crystal's tunnelling.", "An element's sites are numbered in the order in which the structure lists them.", "Wavevectors q are in the reciprocal axes of the conventional cell.", "The remaining notes are on the crystal's structure and ground state.", "The gap in r²SCAN is typically 20 to 30% too narrow, by our tests."], "caution": "Some of these results are doubtful; see the notes after them.", "structure": {"cell": {"a": 11.389, "b": 3.835, "c": 11.044}, "sites": [["La", "4c", 0.0972, 0.25, 0.1935], ["La", "4c", 0.113, 0.25, 0.5931], ["Zn", "4c", 0.1896, 0.25, 0.8838], ["O", "4c", 0.0177, 0.25, 0.3932], ["O", "4c", 0.0339, 0.25, 0.8268], ["O", "4c", 0.2535, 0.25, 0.0368], ["O", "4c", 0.2799, 0.25, 0.7403]], "relaxed_in": "r²SCAN", "starting_structure": "a calculated one from the Materials Project"}, "values": {"conductivity_W_per_m_K": 2.0, "conductivity_by_axis_W_per_m_K": {"a": 2.1, "b": 2.3, "c": 1.5}, "isotopically_pure_conductivity_W_per_m_K": 2.0, "conductivity_in_100_nm_grains_W_per_m_K": 1.6, "conductivity_by_axis_within_one_100_nm_grain_W_per_m_K": {"a": 1.6, "b": 1.9, "c": 1.2}, "frequency_below_which_heat_is_carried_in_100_nm_grains_cm-1": {"50%": 50, "90%": 167}, "percent_of_heat_by_the_lowest_three_branches_in_100_nm_grains": 57, "lattice_thermal_diffusivity_mm2_per_s": 0.87, "isochoric_heat_capacity_MJ_per_m3_K": 2.29, "heat_carriers": {"median_free_path_nm": 24, "median_speed_km_per_s": 2.3, "median_lifetime_ps": 9.0, "percent_of_heat_capacity_that_carries_half_the_heat": 0.44}, "frequency_below_which_heat_is_carried_cm-1": {"50%": 40, "90%": 129}, "percent_of_heat_by_frequency_cm-1": {"0 to 25": 22, "25 to 50": 41, "50 to 75": 15, "75 to 100": 7, "100 to 125": 5, "125 to 150": 2, "150 to 175": 2, "175 to 200": 1, "200 to 225": 0, "over 225": 5}, "percent_of_heat_by_branch": {"1": 28, "2": 27, "3": 14, "4": 5, "5": 2, "6": 2, "7 to 84": 23}, "modes_that_carry_the_most_heat": [{"branch": 2, "at": "q = (1/5, 1/11, 0)", "equivalent_wavevectors": 4, "frequency_cm-1": 28, "speed_km_per_s": 2.8, "lifetime_ps": 33, "percent_of_heat": 3.6}, {"branch": 1, "at": "q = (1/5, 0, 0)", "equivalent_wavevectors": 2, "frequency_cm-1": 15, "speed_km_per_s": 2.6, "lifetime_ps": 81, "percent_of_heat": 3.5}, {"branch": 3, "at": "q = (1/5, 0, 0)", "equivalent_wavevectors": 2, "frequency_cm-1": 32, "speed_km_per_s": 5.3, "lifetime_ps": 18, "percent_of_heat": 3.2}, {"branch": 1, "at": "q = (1/5, 0, 1/5)", "equivalent_wavevectors": 4, "frequency_cm-1": 19, "speed_km_per_s": 2.3, "lifetime_ps": 48, "percent_of_heat": 3.0}, {"branch": 2, "at": "q = (0, 1/11, 0)", "equivalent_wavevectors": 2, "frequency_cm-1": 21, "speed_km_per_s": 2.7, "lifetime_ps": 41, "percent_of_heat": 2.8}, {"branch": 2, "at": "q = (1/5, 0, 0)", "equivalent_wavevectors": 2, "frequency_cm-1": 17, "speed_km_per_s": 2.9, "lifetime_ps": 47, "percent_of_heat": 2.5}, {"branch": 1, "at": "q = (1/5, 1/11, 1/5)", "equivalent_wavevectors": 8, "frequency_cm-1": 28, "speed_km_per_s": 2.4, "lifetime_ps": 17, "percent_of_heat": 2.4}, {"branch": 1, "at": "q = (0, 1/11, 0)", "equivalent_wavevectors": 2, "frequency_cm-1": 17, "speed_km_per_s": 2.1, "lifetime_ps": 56, "percent_of_heat": 2.3}], "heat_capacity_weighted_anharmonic_linewidth_percent_of_frequency": 7.8, "cubic_forces_at_classical_thermal_displacements_percent_of_harmonic": 25, "four_phonon_percent_of_heat_carrying_phonons_scattering": 13, "tunnelling_percent_of_conductivity": 25}, "ground_state": {"method": "r²SCAN", "program": "dft", "energy_above_hull_meV_per_atom": 37, "magnetic_order": "none"}, "notes_on_the_results": {"notes": ["The conductivity would be 12% higher without four-phonon scattering, and unchanged in the relaxation-time approximation.", "Our own correction for the longest sound waves, which phono3py's mesh samples poorly, gives 13% of the conductivity.", "Tunnelling isn't calculated again for the mean values without four-phonon scattering, with one isotope of each element and in grains, but is held at 0.49 W/(m K).", "By the fitted force constants, the lowest optical mode at Γ is 50 cm⁻¹, with 52% of its kinetic energy on La (52% on La1) and 39% on Zn; and the lowest mode of the waves that double the cell, at q = (0, 0, 1/2), is 31 cm⁻¹, moving the atoms mostly along b, with 72% of its kinetic energy on La (38% on La1 and 34% on La2), 15% on O and 13% on Zn. Under 40 cm⁻¹ the fit can be off by tens of cm⁻¹, and can hide a weak instability.", "At 600 K its phonons are strongly damped. Heat then also shifts their frequencies, which is left out, and can change the value by a third or more.", "A separate calculation of its harmonic spectrum, by frozen waves, found no imaginary mode at its own wavevectors."]}, "run_times": {"this_property": ["Drawing of randomly displaced supercells: 2 s on 4 vCPUs (AMD EPYC).", "r²SCAN single point, 48 runs: from 11 s (84 atoms, 2 k-points) to 76 s (140 atoms, 2×2×2 k-mesh) on 16 vCPUs (AMD EPYC), summing to 19 min.", "r²SCAN single point, 6 runs (112 atoms, 1 k-point): 38 to 40 s each on 4 vCPUs (AMD EPYC), summing to 4.0 min.", "r²SCAN DFPT permittivity and Born charges with their ground state (28 atoms, 20 k-points, further k-points of its own for the field's response): 2.1 min on 4 vCPUs (Intel Xeon 6975P-C).", "phono3py and FourPhonon, phonon Boltzmann transport with three-phonon scattering and randomly sampled four-phonon processes, after a fit of force constants to given forces (28 atoms, 275 three-phonon q-points): 10 min on 16 vCPUs (Intel Xeon).", "Together these used 8.2 vCPU-hours."]}}